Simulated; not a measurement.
{"formula": "Ce5Sn3", "space_group": "P6_3/mcm", "property": "a calculation that gave no result", "of": {"calculation": "magnetocrystalline anisotropy", "settings": {"functional": "r2SCAN", "self-consistent": false}}, "method": {"name": "magnetocrystalline anisotropy, for the crystal as relaxed in r²SCAN", "program": "dft"}, "notes": ["The remaining notes are on the crystal's structure and ground state.", "A real form can lie above another if it is made at high pressure or temperature. DFT can also misrank two forms, as r²SCAN puts rutile above anatase, and hcp Co above bcc.", "r²SCAN leaves the 4f electron of trivalent Ce at the Fermi level, which can make an insulator a metal. A partly filled 4f shell has several states in r²SCAN, and a calculation can end in one that is up to 0.1 eV per atom above the lowest.", "r²SCAN can give a metal moments that are too large, or that the real one lacks, and can choose the wrong order."], "structure": {"cell": {"a": 9.537, "c": 6.598}, "sites": [["Ce", "4d", "1/3", "2/3", 0], ["Ce", "6g", 0.266, 0, 0.25], ["Sn", "6g", 0.6196, 0, 0.25]], "relaxed_in": "r²SCAN", "starting_structure": "a calculated one from the Materials Project"}, "ground_state": {"method": "r²SCAN", "program": "dft", "energy_above_hull_meV_per_atom": 26, "magnetic_order": "ferromagnetic"}, "notes_on_the_results": {"notes": ["The anisotropy is not settled, since the spins' response to spin–orbit coupling could not be solved.", "The remaining notes are on the crystal's structure and ground state.", "The crystal lies 26 meV per atom above another structure of this formula, a measured one (COD 1527416) in space group I4/mcm."]}, "run_times": {"this_calculation": ["r²SCAN single point with force-theorem magnetic anisotropy, stopped by an error (16 atoms, 96 k-points, spin-polarised): 2.2 min on 16 vCPUs (AMD EPYC)."]}}